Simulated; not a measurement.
{"material": "amorphous Sb₁₈Te₇₆Se₆", "family": "selector and phase-change alloys", "design": {"base": "Te", "second": "Se", "second_percent": 6, "third": "Sb", "third_percent": 18, "fourth": null, "fourth_percent": 0}, "nominal_atomic_percent": {"Sb": 18.0, "Se": 6.0, "Te": 76.0}, "method": "A learned potential (a NEP) made 4 melts of about 100 atoms at 1400 K. The DFT code then cooled them on r²SCAN+rVV10's own forces, from 1200 to 300 K at 14 K/ps under 0.3 GPa, at Γ, with large-core PAW datasets, a cutoff of 300 eV, a smearing of 0.15 eV, steps of 10 fs and a loose convergence of the electrons. It then relaxed the atoms and the volume at 0 K, with its usual datasets. The load was chosen to bring six trial glasses near their measured densities when a learned potential cooled them. So fast a quench leaves more disorder than a real glass has, and the composition may really crystallise or unmix. The DFT code calculated the cells in r²SCAN+rVV10 at Γ, without spin. A cell counts as relaxed if no force is over 0.15 eV/Å. A learned potential proposes how the ions follow a strain or a field, and directions in which it slides are pinned. That can leave one cell's modulus a fifth too high. The moduli are Voigt's averages, an upper bound. Neighbours are counted within 0.4 Å of the sum of their covalent radii but not across four-membered rings, and their means are over the atoms. The mean bond length averages each kind of bond's median. The formation energy is from the elements' crystals, in the same build and at the same cutoff but on their own k-meshes, with no correction. The electrons' responses are plain r²SCAN's. ε∞ and the Born charges are by perturbation theory, on a shifted 2×2×2 mesh. The spectrum is the DFT code's, of independent electrons on a 2×2×2 mesh, with the empty bands raised by HSE06's shift. Tauc's line is fitted where α is 100,000 to 400,000 per cm. The index is at 1550 nm, from that spectrum alone. The index leaves out the defects' absorption, below the Tauc gap or under 0.25 eV in r²SCAN. From that cut up to the foot of the range of Tauc's fit, or to 0.2 eV above the cut if that is higher, ε₂ is capped by a curve of Tauc's form, (1 − cut/E)², which is scaled to meet the spectrum there, so that ε₂ falls to zero with no step. That shape is a choice. The index's standard error holds the cut and the cap still. A nearly gapless cell's index can be a fifth from the others'. In plain r²SCAN the mean gap of the cells is 0.63 eV at Γ, but 0.49 eV on the spectrum's mesh, so a gap at Γ can overstate a cell's band gap.", "check_against_measurements": "None of these values has been checked against measurements.", "density_g_per_cm3": {"mean": 5.68, "standard_error": 0.028, "cells": 4}, "youngs_modulus_gpa": null, "refractive_index": {"mean": 4.511, "standard_error": 0.066, "cells": 4}, "static_dielectric_constant": {"mean": 37.808, "standard_error": 2.183, "cells": 4}, "tauc_gap_ev": {"mean": 0.796, "standard_error": 0.037, "cells": 4}, "mean_coordination": {"mean": 2.4, "standard_error": 0.014, "cells": 4}, "mean_bond_length_angstrom": {"mean": 2.828, "standard_error": 0.001, "cells": 4}, "formation_energy_ev_per_atom": {"mean": 0.054, "standard_error": 0.001, "cells": 4}, "reuss_lower_bound_on_youngs_modulus_gpa": null, "neighbours": {"Sb": {"Se": {"number": 0.486, "median_distance_angstrom": 2.624}, "Te": {"number": 2.764, "median_distance_angstrom": 2.881}}, "Se": {"Sb": {"number": 1.458, "median_distance_angstrom": 2.624}, "Te": {"number": 0.708, "median_distance_angstrom": 2.667}}, "Te": {"Sb": {"number": 0.655, "median_distance_angstrom": 2.881}, "Se": {"number": 0.056, "median_distance_angstrom": 2.667}, "Te": {"number": 1.507, "median_distance_angstrom": 2.824}}}, "spectrum": {"note": "Near and below the gap it includes the defect states that so fast a quench leaves. There one cell's transition can dominate, and so coarse a mesh can exaggerate it.", "photon_energy_ev": [0.3, 0.8, 1.3, 1.8, 2.3, 2.8, 3.3, 3.8], "epsilon_2": [0.0, 0.598, 9.159, 18.3, 21.714, 20.376, 16.25, 12.578]}, "each_cells_hse06_gap_between_levels_at_gamma_ev": [0.849, 0.972, 0.998, 0.808], "hse06_shift_of_the_spectrum_ev": 0.311, "each_cells_refractive_index": [4.663, 4.353, 4.461, 4.559], "notes_on_the_results": {"why_null": "Values of youngs_modulus_gpa and reuss_lower_bound_on_youngs_modulus_gpa that aren't known to be sound are left out.", "remarks": ["HSE06's highest filled and lowest empty levels at Γ may be a defect's.", "HSE06's shift is how much further apart it puts the six levels on each side of the gap, on average, than r²SCAN does.", "Tauc's line is fitted to the cells' mean r²SCAN spectrum of independent electrons, raised by HSE06's shift, where α is 100,000 to 400,000 cm⁻¹.", "The cells that have a spectrum have a mean density of 5.680 g/cm³.", "These cells' mean spectrum absorbs at the index's wavelength (α is about 5,000 cm⁻¹, before any cap), so that figure is the real part.", "The index depends on the place and the shape of its cut. With a linear ramp from 0.2 eV below the cut to 0.2 eV above it, in place of the cap, it would be 4.534."]}, "run_times": ["melt and quench on a learned NEP in LAMMPS, and an anneal on PET-MAD-S 1.6, of which only 4 hot melts are used here, 6 runs (100 atoms): 872 to 1,416 s each on 4 vCPUs (AMD EPYC).", "r²SCAN+rVV10 dynamics in the DFT code, for one of a quench's four stages, 16 runs (100 atoms): 185 to 253 s each on one H100.", "r²SCAN+rVV10 relaxation, 4 runs (100 atoms): 137 to 429 s each on 8 vCPUs (Intel Xeon).", "r²SCAN optical spectrum and HSE06 levels in the DFT code, 4 runs (100 atoms): 160 to 204 s each on 16 vCPUs (AMD EPYC).", "r²SCAN+rVV10 elastic constants in the DFT code, with the ions' moves proposed by the learned potential PET-MAD-S 1.6, 4 runs (100 atoms): 243 to 513 s each on 16 vCPUs (AMD EPYC, Intel Xeon).", "r²SCAN response to a field in the DFT code, 4 runs (100 atoms): 28 to 39 s each on one H100.", "r²SCAN+rVV10 force constants in the DFT code, along moves proposed by the learned potential PET-MAD-S 1.6, 4 runs (100 atoms): 146 to 223 s each on 16 vCPUs (AMD EPYC)."]}